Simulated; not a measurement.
{"formula": "Ba3SnP3", "space_group": "P2_1/c", "property": "electronic permittivity and Born charges", "method": {"name": "HSE06 perturbation theory, with the ions held, on the structure from r²SCAN+rVV10", "program": "dft", "known_error": "In our tests of HSE06 on 19 crystals without moments, the electronic permittivity was typically 2% from the measured one, and at worst 35% too low."}, "notes": ["The structure's stability wasn't tested in HSE06.", "The values leave out spin–orbit coupling."], "caution": "Some of these results are doubtful; see the notes after them.", "values": {"electronic_permittivity": null, "refractive_index": null, "principal_refractive_indices": null, "birefringence": null, "reflectance_below_the_gap": null, "electronic_polarisability_Å3_per_formula_unit": null, "electronic_permittivity_tensor": null, "born_charges_e": null}, "structure": {"cell": {"a": 8.819, "b": 12.697, "c": 8.625, "beta": 114.23}, "sites": [["Ba", "4e", 0.0001, 0.1648, 0.0088], ["Ba", "4e", 0.2321, 0.5696, 0.2016], ["Ba", "4e", 0.4396, 0.2053, 0.821], ["Sn", "4e", 0.3354, 0.5062, 0.8616], ["P", "4e", 0.1664, 0.1322, 0.433], ["P", "4e", 0.2574, 0.6972, 0.8749], ["P", "4e", 0.3407, 0.0314, 0.0806]], "relaxed_in": "r²SCAN+rVV10", "starting_structure": "a calculated one from the Materials Project"}, "ground_state": {"method": "r²SCAN+rVV10", "program": "dft", "energy_above_hull_meV_per_atom": 0, "magnetic_order": "none"}, "notes_on_the_results": {"notes": ["Those differ slightly, which adds to the error of any difference between the runs, and can by itself fail a check.", "The numbers that follow are only as calculated, and are too unsure to count as results. The response to a field didn't converge with the k-points of our usual mesh, and no finer one was run.", "Electronic permittivity ε∞, with the ions held: 8.27 along b, and from 8.10 to 8.56 in the plane of a and c, with a mean of 8.31. Well below the gap and above the vibrations, the mean gives a refractive index of 2.883, and the birefringence is 0.079.", "Born charges in e, as means over directions, with their range over an element's sites: Ba +2.60 to +2.84, Sn +1.89, P −3.48 to −3.23.", "Where the gap without exact exchange is narrow or closed, as it is here, HSE06's electronic permittivity can be far off.", "The remaining notes are on the crystal's structure and ground state.", "At its size, the gap in r²SCAN+rVV10 is typically 20 to 40% too narrow, by our tests, and can be under half the real one."]}, "run_times": {"this_property": ["HSE06 single point (28 atoms, 12 k-points): 39 s on 16 vCPUs (AMD EPYC).", "HSE06 DFPT permittivity and Born charges with their ground state (28 atoms, 12 k-points): 53 min on 32 vCPUs (AMD EPYC).", "r²SCAN DFPT permittivity and Born charges with their ground state (28 atoms, 12 k-points): 3.1 min on 16 vCPUs (AMD EPYC).", "r²SCAN DFPT permittivity and Born charges with their ground state (28 atoms, 32 k-points, further k-points of its own for the field's response): 4.8 min on 16 vCPUs (AMD EPYC).", "Together these used 30 vCPU-hours."]}}